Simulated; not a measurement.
{"formula": "PtAu(SO4)2", "space_group": "C2/m", "property": "electric field gradients and quadrupole couplings", "method": {"name": "r²SCAN", "program": "dft", "known_error": "These runs use the DFT code's usual PAW data, as the ground state did."}, "notes": ["The gradients are for atoms at rest. Vzz is the tensor's principal value of largest size. A coupling is the size of eQVzz/h, for the isotope's tabulated quadrupole moment Q (Stone, IAEA, INDC(NDS)-0833, 2021). A site's number counts its element's sites in the structure's order.", "Spin–orbit coupling is left out, which can move the gradients at and beside Pt and Au. In our tests it moved some heavy elements' by next to nothing, and Bi's in Bi₂Se₃ by over half.", "The gradients are those of the magnetic state, whose order, uneven filling of the orbitals or slight distortion can give a site a gradient or an asymmetry that the structure's symmetry forbids. Where it makes a site's atoms differ, the largest is given. An NQR line leaves out the hyperfine field of that order, which would split it.", "The remaining notes are on the crystal's structure and ground state.", "With spin–orbit coupling a gap in r²SCAN is usually too narrow, so it needn't be nearer the real one than the gap without.", "The magnetic orders were compared without spin–orbit coupling, which is strong on Pt, and can change which is lowest.", "r²SCAN can choose the wrong magnetic order, or give one to a crystal that really has none."], "caution": "Some of these results are doubtful; see the notes after them.", "structure": {"cell": {"a": 8.718, "b": 5.131, "c": 8.217, "beta": 105.29}, "sites": [["Pt", "2a", 0, 0, 0], ["Au", "2c", 0, 0, 0.5], ["S", "4i", 0.3305, 0, 0.7973], ["O", "4i", 0.2368, 0, 0.6201], ["O", "4i", 0.2453, 0, 0.9262], ["O", "8j", 0.0625, 0.2645, 0.1878]], "relaxed_in": "r²SCAN", "starting_structure": "a calculated one from the Alexandria database"}, "values": {"sites": {"Pt": {"Vzz_1e21_V_per_m2": null}, "Au": {"Vzz_1e21_V_per_m2": -23.9, "asymmetry": 0.19, "Vzz_axis": "towards a neighbouring O", "isotope": "197Au", "quadrupole_coupling_size_MHz": 317, "highest_NQR_line_MHz": 159}, "S": {"Vzz_1e21_V_per_m2": -1.39, "asymmetry": 0.89, "isotope": "33S", "quadrupole_coupling_size_MHz": 2.33, "highest_NQR_line_MHz": 1.31}, "O1": {"Vzz_1e21_V_per_m2": 15.0, "asymmetry": 0.42, "isotope": "17O", "quadrupole_coupling_size_MHz": 9.28, "highest_NQR_line_MHz": 2.7}, "O2": {"Vzz_1e21_V_per_m2": 13.7, "asymmetry": 0.22, "isotope": "17O", "quadrupole_coupling_size_MHz": 8.49, "highest_NQR_line_MHz": 2.52}, "O3": {"Vzz_1e21_V_per_m2": 15.4, "asymmetry": 0.66, "isotope": "17O", "quadrupole_coupling_size_MHz": 9.55, "highest_NQR_line_MHz": 2.67}}}, "ground_state": {"method": "r²SCAN", "program": "dft", "energy_above_hull_meV_per_atom": 83, "magnetic_order": "antiferromagnetic"}, "notes_on_the_results": {"notes": ["In 10²¹ V/m², Vzz comes out as +11.9 (asymmetry 0.36) at Pt. That isn't given as a value, since it's what is left of large parts that cancel, on which our codes have disagreed.", "By Löwdin's projections in the DFT code, Au's d orbitals hold 9.64 electrons, and dxy + dx²−y² − (dxz + dyz)/2 − dz² is +0.33, with z along the axis of Vzz. These counts move charge from anions to cations, so they compare only between sites with like neighbours, and to about 0.03 electron. A positive imbalance makes Vzz more positive, but uneven p orbitals, which aren't counted, often outweigh it.", "The gradient at Au is less sure than the known error says. Those of linear gold(I) were 11 to 38% too small, and those of square-planar gold(III) up to 1.9 mm/s off, most of all where the measured one is near zero.", "Where the asymmetry is near 1, Vzz's sign and axis say little.", "The remaining notes are on the crystal's structure and ground state.", "Without a U, the gap in r²SCAN of a compound with moments on an open d shell can be several times too narrow."]}, "run_times": {"this_property": ["r²SCAN single point with electric field gradients (24 atoms, 120 k-points, spin-polarised): 3.9 min on 4 vCPUs (Intel Xeon).", "r²SCAN single point (24 atoms, 120 k-points, spin-polarised): 29 s on 16 vCPUs (AMD EPYC).", "Together these used 23 vCPU-minutes."]}}